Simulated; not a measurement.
{"formula": "Ba2CeSnO6", "space_group": "Fm-3m", "property": "refractive index and optical absorption", "method": {"name": "r²SCAN by independent particles, moved to HSE06's gap, without excitons, local fields, phonons or spin–orbit coupling", "program": "dft", "known_error": "In our tests on 54 crystals with direct gaps over 1.2 eV, it missed the refractive index measured below the gap by 3% on average, while Abbe numbers were about a quarter too high, and absorption near the edge was often only half the measured."}, "notes": ["r²SCAN misplaces the f levels of Ce, so the transitions from or to them are unreliable.", "The onsets share the error of HSE06's gap. In our three tests on gaps that end in an empty f level, HSE06 without spin–orbit coupling lay 0 to 1.1 eV above the measured optical gap.", "The remaining notes are on the crystal's structure and ground state.", "The gap in r²SCAN is typically 20 to 30% too narrow, by our tests."], "caution": "Some of these results are doubtful; see the notes after them.", "values": {"refractive_index_at_long_wavelengths": 1.99, "electronic_permittivity": 3.97, "refractive_index_at_589_nm": 2.04, "abbe_number": 32, "onset_of_direct_absorption_at_1_per_μm_eV": 4.58, "onset_above_band_gap_eV": 0.3, "onset_of_direct_absorption_at_10_per_μm_eV": 4.62, "direct_absorption_at_589_nm_per_μm": 0, "efficiency_of_an_ideal_solar_cell_0.5_μm_thick_by_direct_absorption_percent": 0.0}, "structure": {"cell": {"a": 8.571}, "sites": [["Ba", "8c", 0.25, 0.25, 0.25], ["Ce", "4a", 0, 0, 0], ["Sn", "4b", 0.5, 0.5, 0.5], ["O", "24e", 0.259, 0, 0]], "relaxed_in": "r²SCAN", "starting_structure": "a calculated one from the Alexandria database"}, "ground_state": {"method": "r²SCAN", "program": "dft", "energy_above_hull_meV_per_atom": 0, "magnetic_order": "none"}, "notes_on_the_results": {"notes": ["Every transition is moved up by 1.66 eV, which makes the least direct gap 4.29 eV, as in HSE06. That is also its band gap, to within 0.02 eV.", "The transition across r²SCAN's least direct gap, at Γ, is forbidden or nearly so: its Kane energy 2|p|²/m is under 0.01 eV. The first transition at that point whose mean Kane energy is 1 eV or more lies 2.67 eV higher.", "Up to 11 eV, the mean ε₂, smoothed by 0.1 eV, has peaks of 1.7 at 4.7 eV, 4.0 at 5.9 eV and 6.7 at 8.8 eV.", "Spin–orbit coupling, which is left out, narrows the least direct gap by 0.09 eV, and may move the onsets by as much."]}, "run_times": {"this_property": ["HSE06 single point with band energies (10 atoms, 4×4×4 k-mesh, bands at 2 k-points): 33 s on 16 vCPUs (AMD EPYC).", "r²SCAN single point with independent-particle optics (10 atoms, 5×5×5 k-mesh, 96 bands, k·p interpolation between the k-points): 24 s on 4 vCPUs (Intel Xeon).", "r²SCAN single point with independent-particle optics (10 atoms, 5×5×5 k-mesh, 1 k-point for the optics, 39 empty bands): 9 s on 4 vCPUs (Intel Xeon).", "Together these used 11 vCPU-minutes."]}}